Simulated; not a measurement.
{"material": "amorphous SiO₂/largely crystalline HfO₂ with an oxide layer of 50% Sc and 50% Zr", "family": "dipole layers between amorphous silica and largely crystalline hafnia", "design": {"dopant": "Sc", "codopant": "Zr", "share": 50}, "added_cations_1e14_per_cm2": {"Sc": 3.63, "Zr": 3.63}, "method": "Learned potentials made this structure. NEP89 quenched the two films, and PET-MAD relaxed them, and then, with every mass set to 25 u, melted the middle of the stack at 5000 K, held it at 3200 K for 4.5 ps, cooled it to 1400 K in 9 ps and then to 100 K, and relaxed it. r²SCAN at 500 eV (PAW, Γ point, dipole correction) then relaxed it for up to 12 steps, towards 0.12 eV/Å. Atoms tagged 0 stayed where the potentials put them, and those tagged 2 moved as one body. The undoped stacks' and crystalline oxides' values were calculated beforehand in the DFT code, with the same PAW files. A threshold shift is the vacuum step of a blank, which is the same stack with a layer of HfO₂, less this stack's.", "check_against_measurements": "This method missed its check: for six elements, differences between mean shifts were 0.32 V off, where 0.25 was allowed and predicting no change gives 0.44. That supports a large change's direction, and not its size. The other quantities are unchecked. Measured with Sc alone, in other stacks: −0.05 V for a whole film of its oxide, with fixed charge taken out (Adachi et al., ECS Transactions 11(4), 157, 2007). No measured shift was compared for Zr.", "limits": "There is no silicon channel, gate metal or fixed charge, and the layer was put at the interface by hand. The potentials have no explicit long-range electrostatics. PET-MAD's energies favour large dipoles more than r²SCAN's do, so it probably exaggerates differences between layers. The slab's free faces can set its gap. The melt's height is fixed by an assumed volume for each oxide, which the added thickness mostly repeats.", "note": "This is one small glass. Its step scatters from glass to glass by 0.6 to 1.2 V, depending on the layer, so only the mean of many is a prediction. A state's shares are as the DFT code divides it among the atoms, and another division would give other shares.", "zero_of_the_shifts": "The blank only adds HfO₂ to HfO₂, which should shift nothing, yet its vacuum step lies 0.26 ± 0.05 V from that of the stack with no layer, for an unknown cause. So the zero of these shifts is unsure by about that much, and those from the blank were mostly more negative than the measured ones. This layer's mean shift is negative from the blank and positive from the stack with no layer, so the calculation doesn't show which way it moves a threshold.", "threshold_shift_of_all_cells_V": {"mean": -0.01, "standard_error": 0.059, "cells": 127, "mean_from_the_stack_with_no_layer": 0.251}, "r2SCAN": {"vacuum_step_hafnia_less_silica_eV": -1.31, "slab_gap_eV": 4.349, "highest_filled_state_shares": {"Si": 0.0, "O": 0.95, "Hf": 0.04, "Zr": 0.01, "Sc": 0.01}, "lowest_empty_state_shares": {"Si": 0.0, "O": 0.35, "Hf": 0.24, "Zr": 0.37, "Sc": 0.04}, "threshold_shift_V": -0.531, "largest_force_left_eV_per_angstrom": 0.063, "dopants": {"Sc": {"effective_coordination_number": 4.56, "oxygen_bond_angstrom": 2.064, "share_of_its_oxygens_on_Si": 0.43, "share_of_its_oxygens_on_Hf": 0.43}, "Zr": {"effective_coordination_number": 4.9, "oxygen_bond_angstrom": 2.048, "share_of_its_oxygens_on_Si": 0.33, "share_of_its_oxygens_on_Hf": 0.5}}, "Si_O_Si_bridges": 43, "oxygens_on_one_Si": 10, "O_O_bonds": 0}, "structure_from_the_learned_potentials": {"cell_angstrom": [10.5, 10.5, 29.0], "elements": "Si O O O O Si Si O O O Si O Si O O Si Si O Si Si O O O O O O O Si O O Si O O O O O O O Si O Si Si O O Si O Si O O O O Si O O O O Si O O O Si O O Si O O Si O O Si Si Si O O O O Hf O O Hf Hf O O O O O Hf O O O O O Hf O O O Hf O O O O O O Hf O O Hf Hf Hf O O O O O Hf O O Hf Hf Hf O O Hf O O Hf O O O O Hf Hf O O Hf O Hf O Hf Hf O Hf Hf O Zr O O Zr O O O O O O O Sc Sc Zr Zr O O O Sc O O Sc", "tags": "1111101001001000110101010100110100111100100110101001001000011110010110111121112112111211121211222122111121221212211111122222212121221122221222221111111111111111111111", "positions_angstrom": [[8.528, 4.071, 14.729], [5.337, 7.452, 14.575], [2.774, 8.765, 10.603], [2.439, 0.596, 11.946], [0.918, 4.674, 16.222], [1.683, 9.349, 5.986], [9.262, 6.643, 9.76], [3.358, 4.165, 8.582], [4.925, 0.256, 5.744], [9.052, 7.82, 10.895], [9.61, 0.079, 6.171], [5.833, 0.377, 8.211], [3.654, 4.182, 13.252], [0.012, 7.313, 8.863], [5.95, 8.423, 5.415], [5.747, 9.278, 8.481], [7.687, 2.033, 10.032], [2.58, 5.318, 12.832], [7.364, 8.308, 6.259], [4.852, 2.335, 10.939], [2.105, 6.207, 7.83], [0.312, 4.054, 12.279], [8.967, 1.576, 5.993], [8.71, 5.602, 15.228], [4.511, 8.769, 7.535], [5.357, 8.742, 9.948], [7.072, 8.589, 7.842], [4.584, 9.181, 5.941], [0.569, 9.288, 12.046], [3.644, 9.416, 13.823], [1.116, 0.447, 8.292], [4.942, 4.709, 13.999], [8.209, 4.13, 6.683], [3.106, 8.949, 5.263], [8.318, 4.15, 13.09], [0.498, 6.718, 12.25], [8.819, 2.752, 10.935], [6.227, 2.794, 10.2], [8.014, 2.541, 6.915], [8.266, 6.064, 8.583], [10.041, 8.031, 12.208], [0.682, 6.831, 7.458], [0.907, 7.991, 6.38], [6.12, 9.354, 12.749], [4.909, 8.426, 13.374], [1.533, 2.036, 8.276], [6.712, 0.29, 12.244], [8.243, 2.182, 8.487], [1.613, 5.215, 10.331], [2.145, 10.183, 7.298], [6.48, 2.259, 6.507], [1.755, 9.911, 11.121], [10.131, 0.107, 7.728], [10.202, 5.732, 6.802], [7.746, 0.695, 13.399], [7.892, 6.78, 6.09], [8.597, 5.654, 7.033], [3.987, 2.076, 7.316], [8.492, 9.428, 5.851], [9.257, 5.313, 10.717], [1.249, 5.342, 11.917], [3.83, 6.489, 9.76], [7.408, 0.558, 10.748], [5.31, 1.259, 6.948], [0.48, 10.253, 5.292], [3.728, 1.91, 9.856], [3.064, 2.584, 8.515], [1.063, 10.482, 9.802], [4.475, 7.5, 12.101], [2.675, 5.5, 9.15], [4.111, 7.861, 10.575], [9.25, 4.065, 11.762], [2.17, 5.107, 18.366], [7.252, 2.764, 19.929], [2.056, 9.325, 21.923], [9.183, 7.918, 17.804], [7.512, 9.196, 17.681], [7.437, 8.009, 19.635], [9.054, 9.325, 21.921], [3.934, 9.412, 18.1], [1.954, 6.751, 19.659], [3.806, 8.998, 23.736], [3.864, 0.183, 20.008], [3.922, 5.248, 16.434], [0.324, 0.182, 20.035], [2.052, 1.352, 21.721], [0.251, 4.064, 18.354], [0.301, 5.415, 20.062], [4.041, 5.459, 20.038], [5.555, 4.073, 21.922], [0.372, 2.689, 19.824], [9.056, 4.077, 21.925], [5.687, 6.973, 19.562], [5.347, 0.446, 17.794], [3.805, 1.306, 23.676], [0.304, 6.558, 23.686], [3.807, 10.438, 22.205], [9.101, 5.341, 18.175], [7.305, 6.557, 23.681], [2.056, 4.076, 21.92], [0.286, 8.019, 19.938], [7.184, 0.273, 20.015], [3.66, 2.676, 19.359], [5.55, 1.492, 19.588], [0.308, 3.747, 23.735], [7.808, 8.472, 15.809], [5.555, 7.852, 23.312], [0.304, 10.44, 22.206], [7.446, 4.163, 18.524], [7.304, 3.747, 23.737], [10.456, 9.473, 16.036], [0.304, 9.0, 23.735], [9.053, 1.353, 21.725], [1.394, 2.435, 17.481], [4.108, 4.382, 18.349], [5.882, 5.559, 18.044], [9.064, 10.447, 18.302], [8.994, 1.468, 19.624], [9.101, 6.824, 19.608], [9.054, 7.853, 23.312], [9.056, 6.604, 21.727], [3.806, 6.556, 23.684], [5.554, 2.601, 23.311], [5.553, 1.352, 21.725], [0.305, 1.306, 23.678], [1.986, 1.418, 19.49], [7.303, 8.998, 23.736], [3.688, 7.903, 19.46], [5.553, 6.6, 21.728], [7.162, 3.607, 15.568], [9.055, 2.601, 23.311], [2.054, 7.854, 23.315], [8.996, 2.846, 18.07], [7.341, 5.486, 20.102], [0.305, 5.192, 22.212], [5.556, 9.323, 21.919], [3.806, 5.19, 22.21], [7.306, 1.305, 23.682], [0.239, 9.315, 18.284], [7.306, 5.188, 22.21], [2.054, 6.604, 21.73], [2.055, 2.601, 23.307], [7.306, 10.439, 22.208], [3.805, 3.747, 23.735], [3.392, 1.003, 13.643], [1.841, 0.797, 14.906], [5.672, 8.31, 17.93], [1.13, 2.742, 15.511], [5.268, 1.162, 12.043], [7.582, 0.413, 16.292], [1.12, 7.275, 15.025], [3.17, 8.481, 16.469], [2.043, 10.34, 18.122], [2.764, 3.089, 14.139], [4.932, 1.363, 14.889], [8.616, 10.002, 14.771], [9.53, 7.364, 15.606], [6.235, 1.801, 16.189], [2.158, 6.307, 16.394], [4.106, 3.396, 11.901], [5.736, 3.001, 17.874], [9.722, 2.959, 15.001], [5.653, 5.753, 15.433], [9.296, 8.314, 13.619], [1.3, 7.428, 17.825], [1.822, 9.193, 15.208]]}, "structure_after_r2SCAN": {"cell_angstrom": [10.5, 10.5, 29.0], "elements": "Si O O O O Si Si O O O Si O Si O O Si Si O Si Si O O O O O O O Si O O Si O O O O O O O Si O Si Si O O Si O Si O O O O Si O O O O Si O O O Si O O Si O O Si O O Si Si Si O O O O Hf O O Hf Hf O O O O O Hf O O O O O Hf O O O Hf O O O O O O Hf O O Hf Hf Hf O O O O O Hf O O Hf Hf Hf O O Hf O O Hf O O O O Hf Hf O O Hf O Hf O Hf Hf O Hf Hf O Zr O O Zr O O O O O O O Sc Sc Zr Zr O O O Sc O O Sc", "tags": "1111101001001000110101010100110100111100100110101001001000011110010110111121112112111211121211222122111121221212211111122222212121221122221222221111111111111111111111", "positions_angstrom": [[8.695, 4.156, 14.611], [5.544, 7.524, 14.492], [2.802, 8.738, 10.584], [2.499, 0.609, 11.855], [1.13, 4.736, 15.988], [1.683, 9.349, 5.986], [9.272, 6.642, 9.747], [3.358, 4.165, 8.582], [4.925, 0.256, 5.744], [9.074, 7.814, 10.882], [9.61, 0.079, 6.171], [5.833, 0.377, 8.211], [3.825, 4.258, 13.138], [0.012, 7.313, 8.863], [5.95, 8.423, 5.415], [5.747, 9.278, 8.481], [7.769, 2.045, 10.03], [2.687, 5.358, 12.766], [7.364, 8.308, 6.259], [4.933, 2.349, 10.854], [2.105, 6.207, 7.83], [0.391, 4.064, 12.273], [8.967, 1.576, 5.993], [8.86, 5.698, 15.052], [4.511, 8.769, 7.535], [5.374, 8.74, 9.941], [7.072, 8.589, 7.842], [4.584, 9.181, 5.941], [0.634, 9.287, 12.031], [3.812, 9.482, 13.691], [1.116, 0.447, 8.292], [5.164, 4.786, 13.778], [8.209, 4.13, 6.683], [3.106, 8.949, 5.263], [8.373, 4.177, 12.998], [0.546, 6.719, 12.208], [8.943, 2.731, 10.902], [6.323, 2.828, 10.18], [8.014, 2.541, 6.915], [8.266, 6.064, 8.583], [10.098, 8.034, 12.16], [0.682, 6.831, 7.458], [0.907, 7.991, 6.38], [6.271, 9.364, 12.635], [5.063, 8.463, 13.29], [1.533, 2.036, 8.276], [6.793, 0.331, 12.199], [8.243, 2.182, 8.487], [1.619, 5.196, 10.314], [2.145, 10.183, 7.298], [6.48, 2.259, 6.507], [1.801, 9.902, 11.086], [10.131, 0.107, 7.728], [10.202, 5.732, 6.802], [7.763, 0.809, 13.381], [7.892, 6.78, 6.09], [8.597, 5.654, 7.033], [3.987, 2.076, 7.316], [8.492, 9.428, 5.851], [9.325, 5.296, 10.665], [1.32, 5.357, 11.903], [3.845, 6.472, 9.757], [7.504, 0.568, 10.719], [5.31, 1.259, 6.948], [0.48, 10.253, 5.292], [3.787, 1.899, 9.815], [3.064, 2.584, 8.515], [1.063, 10.45, 9.784], [4.564, 7.499, 12.073], [2.675, 5.5, 9.15], [4.144, 7.844, 10.563], [9.342, 4.062, 11.71], [2.454, 5.2, 18.097], [7.558, 2.804, 19.574], [2.363, 9.37, 21.611], [9.432, 8.044, 17.62], [7.767, 9.343, 17.601], [7.704, 8.048, 19.429], [9.362, 9.37, 21.609], [4.196, 9.45, 17.813], [2.213, 6.84, 19.372], [4.114, 9.043, 23.423], [4.15, 0.225, 19.7], [4.143, 5.283, 16.163], [0.659, 0.241, 19.757], [2.359, 1.397, 21.409], [0.54, 4.17, 18.084], [0.574, 5.476, 19.768], [4.379, 5.495, 19.731], [5.862, 4.118, 21.609], [0.661, 2.754, 19.542], [9.363, 4.122, 21.613], [5.959, 7.004, 19.266], [5.56, 0.512, 17.485], [4.112, 1.351, 23.364], [0.611, 6.603, 23.374], [4.114, 10.482, 21.893], [9.386, 5.437, 17.858], [7.613, 6.602, 23.369], [2.364, 4.121, 21.608], [0.575, 8.085, 19.705], [7.445, 0.288, 19.631], [3.936, 2.742, 19.114], [5.818, 1.551, 19.278], [0.615, 3.792, 23.422], [8.004, 8.607, 15.716], [5.862, 7.897, 22.999], [0.612, 10.484, 21.894], [7.729, 4.219, 18.156], [7.611, 3.792, 23.424], [10.647, 9.54, 15.816], [0.612, 9.045, 23.422], [9.36, 1.398, 21.412], [1.731, 2.522, 17.244], [4.369, 4.428, 18.054], [6.157, 5.63, 17.684], [9.409, 10.568, 18.054], [9.316, 1.592, 19.324], [9.376, 6.875, 19.327], [9.362, 7.898, 23.0], [9.364, 6.649, 21.415], [4.114, 6.601, 23.371], [5.862, 2.646, 22.999], [5.86, 1.397, 21.413], [0.612, 1.351, 23.366], [2.281, 1.487, 19.18], [7.611, 9.043, 23.424], [3.936, 7.945, 19.174], [5.86, 6.645, 21.416], [7.356, 3.736, 15.512], [9.363, 2.646, 22.998], [2.362, 7.899, 23.003], [9.331, 2.946, 17.766], [7.622, 5.512, 19.768], [0.613, 5.236, 21.9], [5.864, 9.368, 21.607], [4.113, 5.235, 21.898], [7.613, 1.35, 23.37], [0.522, 9.39, 18.055], [7.613, 5.233, 21.897], [2.361, 6.649, 21.418], [2.363, 2.646, 22.995], [7.614, 10.484, 21.896], [4.112, 3.792, 23.423], [3.536, 1.075, 13.484], [1.978, 0.861, 14.722], [5.943, 8.397, 17.728], [1.305, 2.792, 15.304], [5.332, 1.16, 11.941], [7.858, 0.55, 16.182], [1.293, 7.358, 14.808], [3.4, 8.465, 16.23], [2.316, 10.4, 17.799], [2.975, 3.156, 14.042], [5.088, 1.376, 14.698], [8.811, 10.089, 14.666], [9.708, 7.456, 15.484], [6.445, 1.833, 15.932], [2.391, 6.372, 16.121], [4.182, 3.42, 11.79], [5.974, 3.042, 17.621], [9.866, 3.033, 14.852], [5.916, 5.792, 15.262], [9.345, 8.339, 13.546], [1.49, 7.472, 17.55], [2.012, 9.25, 15.018]]}, "run_times": ["melt and quench of 2 cells with the learned potential PET-MAD, 64 runs (166 atoms): 2,042 to 5,586 s each on 4 vCPUs (AMD EPYC, Intel Xeon).", "r²SCAN relaxation, 128 runs (166 atoms): 121 to 901 s each on 16 vCPUs (AMD EPYC, Intel Xeon).", "HSE06 single point, 4 runs (166 atoms): 577 to 1,641 s each on 16 vCPUs (AMD EPYC, Intel Xeon)."]}